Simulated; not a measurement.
{"subject": "A step of wet etching: the Si–Si bond of SiH(OSiH₃)₂–SiH₃, attacked in water by HF₂⁻, with 3 further water molecules", "context": "The cluster is a free molecule that stands for one site of silicon's native oxide, with no lattice to hold it. The etchant is met in buffered and dilute HF. Clusters and etchants are crossed systematically, so this needn't be a workable etch, and one step's rate isn't a film's etch rate.", "cluster_smiles": "[SiH3]O[SiH:1](O[SiH3])[SiH3:2]", "etchant_smiles": "[F-:3].F", "numbered_atoms": "1 is the centre, 2 leaves it, and 3 or an atom like it attacks. Protons on N, O, S and halogens are free to move, so the names are of the starting forms.", "total_charge": -1, "method": {"search": "A learned potential (OrbMol-v2), with a correction for the solvent that we fitted to DFT, searched at random for the complexes, intermediates and saddles, with protons passing directly or by way of the other molecules. It kept only paths on which the named etchant breaks the named bond, though a water may bind the centre too, and which leave the cluster's other bonds whole. So an attack by another of the molecules, on another bond or on a capping group may be faster. Most of that search ran on a quicker network that we taught to copy the potential, which then refined the lowest. All structures are closed shells, so no path by way of radicals, or of the solid's own electrons and holes, was searched.", "structures_and_vibrations": "B3LYP-D4 in PySCF, in a C-PCM continuum of water with SMD's radii (but at least 2 Å for metals), then converged the lowest candidates, followed each saddle downhill to both its ends by relaxations in short steps, and gave the vibrations, by differences of its forces. Its basis is def2-SVP on H to F, and def2-TZVP on heavier atoms without the main groups' f functions, with diffuse functions on N, chalcogens and halogens. Every structure, vibration and energy here is from DFT or beyond. ", "energies": "Final energies are single points by PySCF, in the def2-TZVPD basis with density fitting, in SMD's continuum of water at 25 °C, with SMD18's radii for Br and I and at least 2 Å for each metal. Elements past Kr have def2's scalar-relativistic core potentials, and there is no other relativity, no spin–orbit coupling and no counterpoise correction. The second continuum is C-PCM, with 1.2 times the van der Waals radii (1.32 Å for H, and at least 2.4 Å for metals) and no surface tensions. The values in a vacuum are on the same structures. There most ions with two or more negative charges don't bind their last electrons, which only the basis holds in. CCSD(T) is a composite estimate of its basis limit in a vacuum, with ωB97M-V's solvation energy added: Hartree–Fock in quadruple zeta, MP2's correlation extrapolated from triple and quadruple zeta (both by PySCF), and Psi4's DLPNO-CCSD(T) less its local MP2 in triple zeta, with its normal cut-offs, but for a tight one on pairs and looser ones on triples. The bases are jun-cc-pV(n+d)Z for H, B to F and Al to Cl, cc-pwCVnZ for the d block, and aug-cc-pwCVnZ less its highest diffuse shell for the heavier p block, with core potentials from Cu on. The d block's outer cores and the heavier p block's d shells are correlated, and other cores are frozen. On 14 small reactions of ours, the local approximation was 0.014 eV (0.6% of their mean size) from canonical CCSD(T) on average, and at most 0.04 eV (3%), and bound every complex a little too weakly.", "charges_and_bond_orders": "Charges, Wiberg's bond orders (both in intrinsic atomic orbitals) and frontier levels are ωB97M-V's in SMD. Atoms are numbered by their lines in that point's own structure, and angles are in degrees.", "free_energies": "A free energy adds to each method's energy the zero-point and thermal terms of a rigid rotor and harmonic oscillator, with Grimme's free-rotor entropy for soft modes, at 1 mol/L. Each state is the lowest arrangement that was found for it, with no symmetry number or entropy of conformers, so values are for one bond. Changes of conformer and of hydrogen bonds, the moves of protons away from an intermediate's centre or within the reactants' and products' complexes, and a metal's uptake of water are all taken to be fast.", "barriers_and_rates": "The barrier is the largest rise in free energy along the path, from the separate reactants, their complex, or any intermediate that is reached before that rise's top. B3LYP-D4, with estimated thermal terms, judges which minima off the path are so reached. But where such a minimum seemed deep enough to raise the barrier, and its way in lay within about 30 kJ/mol of that top, ωB97M-V at 25 °C settles it for all methods. Every method's barrier is along the path that is lowest by ωB97M-V, which needn't be its own lowest. Rates are Eyring's, with no tunnelling or recrossing. The continuum is that of pure water at 25 °C at every temperature, which is a rough stand-in for a hot or concentrated bath, and its own entropy is counted in the energy. Bringing molecules together costs a gas's entropy here, so a barrier from the separate reactants probably grows too fast with temperature, by roughly 15 kJ/mol in 100 K, and these rates give no reliable activation energy."}, "known_errors": "These calculations missed their check against measurements, in every method. On 31 measured rates of molecules in water, ωB97M-V's barriers are 13 kJ/mol (17%) off on average, which is over a hundredfold in rate. It orders 49 of 53 clearly different pairs of molecules' rates rightly, but its differences are about as far off as the measured ones are large. Against 19 etch rates of Si, Ge and their compounds, each taken as one site's barrier, it's 27 kJ/mol (30%) off, and orders only 16 of 21 clear pairs rightly, so it doesn't predict selectivities. Its 22 activation energies are 30 kJ/mol (51%) too low on average. No molecule tested an oxidation, fluoride's attack on Si, or any bond of Si or Ge but Si–O, and nothing tested HfO₂, ZrO₂, a low-k film or any III–V compound but AlN. For Si–Si and Si–H bonds, ωB97M-V's barriers are 4 kJ/mol (5%) off on average against five etch rates of silicon, in baths with no oxidant. In our own tests, three new searches in place of the one, with an earlier and less thorough way of following them up, moved 102 barriers by 4 kJ/mol (6%) on average, 13 of them by over 10, and by at most 26. Converging and vibrating the structures again in a triple-zeta basis on every atom moved 21 smaller cases' barriers by 1.2 kJ/mol (1.4%) on average, and by at most 4. The forces leave out the grid's response. Adding it, on a finer grid, moved 34 structures' free energies by 0.3 kJ/mol on average (0.4% of a typical barrier), and by at most 3.", "separate_reactants": {"about": "The zero of every level is the cluster alone at 1 mol/L, and the etchant together with its waters at 1 mol/L, each in the continuum. The etchant's waters are arranged as in a further search, for forms with fewer hydrogen bonds, whose softer vibrations lower the free energy. ", "cluster": {"centre": "Si3", "centre's_charge": 1.24, "centre's_neighbours": [{"atoms": "Si3–Si4", "group": "SiH₃, which leaves", "length_ang": 2.351, "bond_order": 0.93, "charge": 0.31}, {"atoms": "Si3–O2", "group": "O(Si)", "length_ang": 1.641, "bond_order": 0.73, "charge": -1.01, "hydrogen_bonds_accepted": 0, "angle_from_the_leaving_atom": 110}, {"atoms": "Si3–O5", "group": "O(Si)", "length_ang": 1.641, "bond_order": 0.73, "charge": -1.01, "hydrogen_bonds_accepted": 0, "angle_from_the_leaving_atom": 110}, {"atoms": "Si3–H10", "group": "H", "length_ang": 1.479, "bond_order": 0.88, "charge": -0.18, "angle_from_the_leaving_atom": 114}], "highest_filled_eV": -9.711, "lowest_empty_eV": 0.897}, "etchant_with_its_waters": {"molecules": "HF₂⁻ + 3 H₂O", "highest_filled_eV": -11.33, "imaginary_modes_counted_as_real_per_cm": ["52i"]}}, "mechanism": "associative: the centre takes a new group, and the bond breaks afterwards", "lowest_path_found": [{"point": "the reactants' complex", "molecules": "Si₄H₁₀O₂ + HF₂⁻ + 3 H₂O", "free_energy_at_25_C_kJ_per_mol": {"ωB97M-V": 44.0, "PBE0-D3(BJ)": 46.4, "r²SCAN-D4": 39.2, "LC-ωPBE-D3(BJ)": 49.4, "ωB97M-V in C-PCM": 45.0}, "energy_without_thermal_terms_by_ωB97M-V_kJ_per_mol": -33.9, "centre": "Si3", "centre's_charge": 1.21, "centre's_neighbours": [{"atoms": "Si3–Si6", "group": "SiH₃, which leaves", "length_ang": 2.347, "bond_order": 0.93, "charge": 0.34}, {"atoms": "Si3–O2", "group": "O(Si)", "length_ang": 1.651, "bond_order": 0.72, "charge": -1.01, "hydrogen_bonds_accepted": 0, "angle_from_the_leaving_atom": 109}, {"atoms": "Si3–O4", "group": "O(Si)", "length_ang": 1.66, "bond_order": 0.7, "charge": -1.0, "hydrogen_bonds_accepted": 1, "angle_from_the_leaving_atom": 112}, {"atoms": "Si3–H15", "group": "H", "length_ang": 1.474, "bond_order": 0.89, "charge": -0.17, "angle_from_the_leaving_atom": 116}]}, {"point": "held point 1", "what": "No lower saddle was found for this part, in which Si3–F7 forms and H27 moves from O11 to F8. In its place this is the structure relaxed with Si3–F7 held apart, from which DFT falls to the bonded side when it's let go.", "force_left_on_that_bond_eV_per_ang": 0.11, "free_energy_at_25_C_kJ_per_mol": {"ωB97M-V": 64.6, "PBE0-D3(BJ)": 61.5, "r²SCAN-D4": 53.1, "LC-ωPBE-D3(BJ)": 64.9, "ωB97M-V in C-PCM": 66.6}, "energy_without_thermal_terms_by_ωB97M-V_kJ_per_mol": -7.5, "centre": "Si3", "centre's_charge": 1.21, "centre's_neighbours": [{"atoms": "Si3–Si6", "group": "SiH₃, which leaves", "length_ang": 2.351, "bond_order": 0.93, "charge": 0.34}, {"atoms": "Si3–O2", "group": "O(Si)", "length_ang": 1.647, "bond_order": 0.72, "charge": -1.01, "hydrogen_bonds_accepted": 0, "angle_from_the_leaving_atom": 109}, {"atoms": "Si3–O4", "group": "O(Si)", "length_ang": 1.659, "bond_order": 0.71, "charge": -1.0, "hydrogen_bonds_accepted": 1, "angle_from_the_leaving_atom": 112}, {"atoms": "Si3–F7", "group": "F", "length_ang": 3.276, "bond_order": 0, "charge": -0.71, "hydrogen_bonds_accepted": 2, "angle_from_the_leaving_atom": 65}, {"atoms": "Si3–H15", "group": "H", "length_ang": 1.476, "bond_order": 0.89, "charge": -0.17, "angle_from_the_leaving_atom": 115}], "other_imaginary_modes_counted_as_real_per_cm": ["71i"]}, {"point": "intermediate 1", "what": "an adduct", "molecules": "Si₄H₁₀O₂F⁻ + HF + 3 H₂O", "free_energy_at_25_C_kJ_per_mol": {"ωB97M-V": 39.9, "PBE0-D3(BJ)": 45.2, "r²SCAN-D4": 36.4, "LC-ωPBE-D3(BJ)": 47.5, "ωB97M-V in C-PCM": 32.7}, "energy_without_thermal_terms_by_ωB97M-V_kJ_per_mol": -41.9, "centre": "Si3", "centre's_charge": 1.25, "centre's_neighbours": [{"atoms": "Si3–Si6", "group": "SiH₃, which leaves", "length_ang": 2.356, "bond_order": 0.9, "charge": 0.28}, {"atoms": "Si3–O2", "group": "O(Si)", "length_ang": 1.779, "bond_order": 0.52, "charge": -1.02, "hydrogen_bonds_accepted": 1, "angle_from_the_leaving_atom": 95}, {"atoms": "Si3–O4", "group": "O(Si)", "length_ang": 1.678, "bond_order": 0.68, "charge": -1.0, "hydrogen_bonds_accepted": 0, "angle_from_the_leaving_atom": 116}, {"atoms": "Si3–F8", "group": "F", "length_ang": 1.864, "bond_order": 0.36, "charge": -0.64, "hydrogen_bonds_accepted": 1, "angle_from_the_leaving_atom": 85}, {"atoms": "Si3–H15", "group": "H", "length_ang": 1.482, "bond_order": 0.86, "charge": -0.21, "angle_from_the_leaving_atom": 125}]}, {"point": "held point 2", "what": "No lower saddle was found for this part, in which Si3–Si6 breaks. In its place this is the structure relaxed with Si3–Si6 held apart, from which DFT falls to the bonded side when it's let go.", "force_left_on_that_bond_eV_per_ang": 0.14, "free_energy_at_25_C_kJ_per_mol": {"ωB97M-V": 62.9, "PBE0-D3(BJ)": 72.6, "r²SCAN-D4": 65.9, "LC-ωPBE-D3(BJ)": 90.1, "ωB97M-V in C-PCM": 62.2}, "energy_without_thermal_terms_by_ωB97M-V_kJ_per_mol": -12.4, "centre": "Si3", "centre's_charge": 1.72, "centre's_neighbours": [{"atoms": "Si3–Si6", "group": "SiH₃, which leaves", "length_ang": 3.815, "bond_order": 0.06, "charge": -0.3}, {"atoms": "Si3–O2", "group": "O(Si)", "length_ang": 1.614, "bond_order": 0.76, "charge": -1.01, "hydrogen_bonds_accepted": 0, "angle_from_the_leaving_atom": 80}, {"atoms": "Si3–O4", "group": "O(Si)", "length_ang": 1.628, "bond_order": 0.73, "charge": -1.01, "hydrogen_bonds_accepted": 1, "angle_from_the_leaving_atom": 76}, {"atoms": "Si3–F7", "group": "F", "length_ang": 1.622, "bond_order": 0.61, "charge": -0.59, "hydrogen_bonds_accepted": 0, "angle_from_the_leaving_atom": 175}, {"atoms": "Si3–H15", "group": "H", "length_ang": 1.459, "bond_order": 0.84, "charge": -0.2, "angle_from_the_leaving_atom": 70}]}, {"point": "intermediate 2", "what": "an intermediate with the bond broken and a new group on the centre", "molecules": "Si₃H₇O₂F + SiH₃⁻ + HF + 3 H₂O", "free_energy_at_25_C_kJ_per_mol": {"ωB97M-V": 49.9, "PBE0-D3(BJ)": 61.1, "r²SCAN-D4": 46.6, "LC-ωPBE-D3(BJ)": 75.6, "ωB97M-V in C-PCM": 44.9}, "energy_without_thermal_terms_by_ωB97M-V_kJ_per_mol": -19.9, "centre": "Si3", "centre's_charge": 1.74, "centre's_neighbours": [{"atoms": "Si3–Si6", "group": "SiH₃, which leaves", "length_ang": 3.99, "bond_order": 0, "charge": -0.28}, {"atoms": "Si3–O2", "group": "O(Si)", "length_ang": 1.618, "bond_order": 0.75, "charge": -1.01, "hydrogen_bonds_accepted": 0, "angle_from_the_leaving_atom": 166}, {"atoms": "Si3–O4", "group": "O(Si)", "length_ang": 1.612, "bond_order": 0.75, "charge": -1.01, "hydrogen_bonds_accepted": 0, "angle_from_the_leaving_atom": 63}, {"atoms": "Si3–F7", "group": "F", "length_ang": 1.619, "bond_order": 0.61, "charge": -0.59, "hydrogen_bonds_accepted": 0, "angle_from_the_leaving_atom": 89}, {"atoms": "Si3–H15", "group": "H", "length_ang": 1.458, "bond_order": 0.84, "charge": -0.21, "angle_from_the_leaving_atom": 62}]}, {"point": "saddle 1", "what": "Between the two ends of its descents, H25 moves from O10 to Si6 and H27 moves from F8 to O10.", "unstable_mode_per_cm": "329i", "that_mode_mostly_changes": ["Si6–H25", "O10–H25", "F8–H27"], "free_energy_at_25_C_kJ_per_mol": {"ωB97M-V": 60.4, "PBE0-D3(BJ)": 67.5, "r²SCAN-D4": 50.9, "LC-ωPBE-D3(BJ)": 81.7, "ωB97M-V in C-PCM": 55.3}, "energy_without_thermal_terms_by_ωB97M-V_kJ_per_mol": -8.8, "centre": "Si3", "centre's_charge": 1.74, "centre's_neighbours": [{"atoms": "Si3–Si6", "group": "SiH₃, which leaves", "length_ang": 4.061, "bond_order": 0, "charge": -0.17}, {"atoms": "Si3–O2", "group": "O(Si)", "length_ang": 1.619, "bond_order": 0.75, "charge": -1.01, "hydrogen_bonds_accepted": 0, "angle_from_the_leaving_atom": 162}, {"atoms": "Si3–O4", "group": "O(Si)", "length_ang": 1.608, "bond_order": 0.75, "charge": -1.01, "hydrogen_bonds_accepted": 0, "angle_from_the_leaving_atom": 57}, {"atoms": "Si3–F7", "group": "F", "length_ang": 1.622, "bond_order": 0.61, "charge": -0.59, "hydrogen_bonds_accepted": 0, "angle_from_the_leaving_atom": 94}, {"atoms": "Si3–H15", "group": "H", "length_ang": 1.458, "bond_order": 0.84, "charge": -0.2, "angle_from_the_leaving_atom": 65}], "other_changing_bonds": [{"atoms": "Si6–H25", "length_ang": 2.027, "bond_order": 0.37}, {"atoms": "F8–H27", "length_ang": 1.288, "bond_order": 0.29}, {"atoms": "O10–H25", "length_ang": 1.107, "bond_order": 0.54}, {"atoms": "O10–H27", "length_ang": 1.098, "bond_order": 0.55}]}, {"point": "the products' complex", "molecules": "Si₃H₇O₂F₂⁻ + SiH₄ + 3 H₂O", "free_energy_at_25_C_kJ_per_mol": {"ωB97M-V": -117.7, "PBE0-D3(BJ)": -83.8, "r²SCAN-D4": -109.4, "LC-ωPBE-D3(BJ)": -93.1, "ωB97M-V in C-PCM": -115.5}, "energy_without_thermal_terms_by_ωB97M-V_kJ_per_mol": -198.8, "centre": "Si3", "centre's_charge": 1.7, "centre's_neighbours": [{"atoms": "Si3–Si6", "group": "SiH₄, which leaves", "length_ang": 4.732, "bond_order": 0, "charge": 0.57}, {"atoms": "Si3–O2", "group": "O(Si)", "length_ang": 1.682, "bond_order": 0.66, "charge": -1.0, "hydrogen_bonds_accepted": 1}, {"atoms": "Si3–O4", "group": "O(Si)", "length_ang": 1.683, "bond_order": 0.66, "charge": -1.0, "hydrogen_bonds_accepted": 1}, {"atoms": "Si3–F7", "group": "F", "length_ang": 1.708, "bond_order": 0.49, "charge": -0.66, "hydrogen_bonds_accepted": 0}, {"atoms": "Si3–F8", "group": "F", "length_ang": 1.761, "bond_order": 0.44, "charge": -0.65, "hydrogen_bonds_accepted": 0}, {"atoms": "Si3–H15", "group": "H", "length_ang": 1.478, "bond_order": 0.82, "charge": -0.24}]}], "barrier": {"at_25_C_kJ_per_mol": {"ωB97M-V": 64.6, "PBE0-D3(BJ)": 72.6, "r²SCAN-D4": 65.9, "LC-ωPBE-D3(BJ)": 90.1, "ωB97M-V in C-PCM": 66.6}, "range_over_the_methods_kJ_per_mol": 25.5, "that_range_as_percent_of_ωB97M-V's_barrier": 39, "by_ωB97M-V_it_runs": "from the separate reactants to held point 1", "its_parts_by_ωB97M-V_kJ_per_mol": {"energy_in_a_vacuum": 0.3, "the_continuum": -7.9, "zero_point_energy": 6.2, "thermal_enthalpy": -6.7, "minus_T_times_entropy": 72.7}, "the_same_rise_by_the_structures'_B3LYP-D4_kJ_per_mol": 60.1}, "rates": [{"celsius": 25, "barrier_by_ωB97M-V_kJ_per_mol": 64.6, "log10_of_the_rate_per_second_with_1_mol_per_L_of_etchant": {"ωB97M-V": 1.5, "PBE0-D3(BJ)": 0.1, "r²SCAN-D4": 1.3, "LC-ωPBE-D3(BJ)": -3.0, "ωB97M-V in C-PCM": 1.1}, "log10_of_the_dilute_rate_constant_from_the_separate_reactants_by_ωB97M-V_L_per_mol_s": 1.5}, {"celsius": 80, "barrier_by_ωB97M-V_kJ_per_mol": 77.5, "log10_of_the_rate_per_second_with_1_mol_per_L_of_etchant": {"ωB97M-V": 1.4, "PBE0-D3(BJ)": 0.3, "r²SCAN-D4": 1.3, "LC-ωPBE-D3(BJ)": -2.3, "ωB97M-V in C-PCM": 1.1}}], "net_reaction": {"about": "That bond's reaction with the neutral reagent, between separate molecules in the continuum with no explicit water, each at 1 mol/L but for water, which is pure. Against eight measured equilibria, ωB97M-V's net reactions are 28 kJ/mol (109%) too favourable for the four in which HF replaces a borate's OH, and 6 (47%) off on average for the rest. Against the NBS tables (Wagman et al., J. Phys. Chem. Ref. Data 11, Suppl. 2, 1982), ωB97M-V in SMD hydrates a lone HF 14 kJ/mol (43%) too weakly, and a water 4 kJ/mol (16%) too strongly, which by itself makes the side with HF too high.", "smiles": "F + [SiH3]O[SiH]([SiH3])O[SiH3] >> F[SiH](O[SiH3])O[SiH3] + [SiH4]", "free_energy_at_25_C_kJ_per_mol": {"ωB97M-V": -167.2, "PBE0-D3(BJ)": -143.8, "r²SCAN-D4": -162.8, "LC-ωPBE-D3(BJ)": -150.2, "CCSD(T)": -162.9, "ωB97M-V in C-PCM": -168.5}, "energy_without_thermal_terms_by_ωB97M-V_kJ_per_mol": -161.9}, "starts_in_the_search": 8696, "doubts": ["Some of these results are doubtful; see the notes after them."], "series": ["SiH–SiH₃, with SiH₃ or OSiH₃ on the centre, in which what changes is the number of OSiH₃ groups on the centre", "SiH(OSiH₃)₂–SiH₃ with each etchant"], "structures_ang": {"the separate cluster": ["Si -0.130 -2.521 0.706", "O -0.187 -1.541 -0.617", "Si -0.222 -0.019 -1.230", "Si -2.047 1.151 -0.322", "O 1.175 0.759 -0.861", "Si 2.127 1.476 0.278", "H 1.213 -2.439 1.330", "H -1.158 -2.097 1.688", "H -0.397 -3.907 0.261", "H -0.267 -0.149 -2.703", "H -3.322 0.463 -0.657", "H -2.097 2.537 -0.858", "H -1.918 1.218 1.158", "H 3.106 2.340 -0.419", "H 1.288 2.294 1.187", "H 2.836 0.436 1.060"], "the reactants' complex": ["Si -1.179 2.218 -3.281", "O -1.222 0.848 -2.372", "Si -1.004 0.157 -0.889", "O 0.604 0.306 -0.506", "Si 1.727 1.492 -0.223", "Si -2.372 1.265 0.662", "F 0.507 -0.405 3.133", "F -1.122 -1.175 1.721", "O 1.890 -2.285 -0.338", "O -0.319 -3.512 0.793", "O 2.903 -1.281 2.110", "H -2.303 2.179 -4.245", "H 0.106 2.282 -4.017", "H -1.305 3.414 -2.412", "H -1.270 -1.281 -1.077", "H 3.064 0.917 -0.481", "H 1.625 1.959 1.178", "H 1.475 2.630 -1.141", "H -2.924 2.498 0.028", "H -3.528 0.421 1.056", "H -1.622 1.690 1.869", "H -0.273 -0.760 2.458", "H 1.478 -1.425 -0.544", "H 1.143 -2.814 0.032", "H -0.666 -2.663 1.171", "H -0.099 -4.058 1.562", "H 2.069 -0.946 2.502", "H 2.620 -1.671 1.253"], "held point 1": ["Si -0.649 4.108 0.542", "O 0.420 2.885 0.260", "Si 0.678 1.262 0.369", "O -0.379 0.503 -0.660", "Si -1.991 0.119 -0.764", "Si 0.364 0.586 2.598", "F 1.551 -1.828 1.018", "F -0.213 -4.022 -1.428", "O 1.099 -0.522 -2.871", "O -0.827 -3.012 1.071", "O 1.677 -2.630 -1.267", "H -0.300 4.789 1.810", "H -2.024 3.558 0.635", "H -0.567 5.069 -0.582", "H 2.028 1.021 -0.177", "H -2.691 1.190 -1.514", "H -2.562 0.012 0.598", "H -2.107 -1.164 -1.489", "H -0.254 1.727 3.336", "H -0.543 -0.577 2.737", "H 1.669 0.297 3.245", "H 1.655 -2.249 -0.279", "H 0.569 -0.044 -2.202", "H 1.840 0.071 -3.072", "H 0.031 -2.522 1.142", "H -0.755 -3.444 0.195", "H 0.742 -3.326 -1.373", "H 1.541 -1.860 -1.879"], "intermediate 1": ["Si 2.866 -0.249 1.848", "O 1.702 0.421 0.912", "Si 0.640 -0.287 -0.326", "O 1.743 -1.481 -0.745", "Si 1.719 -2.784 -1.744", "Si -1.050 -0.920 1.188", "F -4.600 0.068 -1.619", "F -0.522 -0.918 -1.640", "O 0.207 2.579 1.652", "O -1.857 2.853 -0.160", "O -2.385 0.959 -2.039", "H 2.438 -1.560 2.408", "H 4.134 -0.458 1.101", "H 3.140 0.675 2.979", "H 0.654 0.975 -1.102", "H 1.618 -2.390 -3.172", "H 0.609 -3.713 -1.416", "H 3.005 -3.499 -1.546", "H -2.302 -0.138 0.981", "H -0.677 -0.753 2.623", "H -1.422 -2.354 1.006", "H -3.668 0.434 -1.780", "H -0.146 2.395 2.535", "H 0.812 1.821 1.455", "H -1.108 2.727 0.474", "H -1.689 3.711 -0.578", "H -2.156 1.639 -1.351", "H -1.707 0.247 -1.946"], "held point 2": ["Si 2.538 1.938 1.976", "O 1.188 2.185 1.052", "Si -0.072 1.579 0.247", "O 0.327 1.022 -1.230", "Si 1.606 0.357 -2.065", "Si 1.879 -1.624 0.945", "F -1.027 2.854 -0.058", "F -2.943 -1.548 1.398", "O -2.134 -0.368 -2.119", "O -1.503 -2.319 -0.363", "O -3.928 0.501 -0.201", "H 2.232 1.091 3.149", "H 3.633 1.354 1.174", "H 2.943 3.288 2.445", "H -0.898 0.654 1.015", "H 1.465 -1.112 -2.138", "H 2.895 0.749 -1.459", "H 1.512 0.919 -3.435", "H 1.016 -2.798 0.434", "H 3.182 -2.168 0.351", "H 2.079 -2.221 2.344", "H -2.295 -1.896 0.671", "H -2.814 0.021 -1.516", "H -1.382 0.246 -2.061", "H -1.627 -1.632 -1.077", "H -0.555 -2.305 -0.111", "H -3.677 1.370 0.148", "H -3.642 -0.138 0.484"], "intermediate 2": ["Si 1.636 2.081 2.311", "O 1.987 0.751 1.399", "Si 1.489 -0.536 0.554", "O 0.304 -1.341 1.294", "Si -1.203 -1.416 1.960", "Si -0.561 -3.173 -1.629", "F 2.754 -1.546 0.557", "F -0.374 1.137 -3.444", "O -0.886 1.319 0.268", "O -1.680 -0.111 -1.919", "O 0.446 2.891 -1.533", "H 2.823 2.358 3.154", "H 1.377 3.243 1.432", "H 0.463 1.822 3.174", "H 1.230 -0.218 -0.845", "H -1.314 -2.730 2.635", "H -2.251 -1.299 0.927", "H -1.357 -0.335 2.961", "H -0.705 -4.334 -2.615", "H 0.943 -3.312 -1.400", "H -1.005 -3.936 -0.381", "H -1.542 1.814 0.780", "H -0.427 1.988 -0.298", "H 0.252 2.306 -2.300", "H -1.343 -1.080 -1.852", "H -1.483 0.317 -1.044", "H -0.974 0.535 -2.762", "H 1.400 2.805 -1.384"], "saddle 1": ["Si 1.372 1.625 2.995", "O 1.357 0.014 2.630", "Si 0.904 -1.164 1.618", "O 1.337 -0.878 0.096", "Si 1.763 -0.002 -1.229", "Si -0.712 -3.095 -1.569", "F 1.780 -2.448 2.082", "F -2.272 1.122 -2.569", "O -0.973 1.012 0.922", "O -2.324 -0.511 -0.833", "O -0.944 2.835 -1.099", "H 1.661 2.432 1.789", "H 0.077 2.029 3.589", "H 2.449 1.824 3.993", "H -0.487 -1.575 1.778", "H 0.597 0.185 -2.114", "H 2.829 -0.737 -1.947", "H 2.279 1.319 -0.795", "H 0.568 -2.897 -2.365", "H -0.134 -3.885 -0.405", "H -1.293 -4.257 -2.364", "H -1.557 1.337 1.623", "H -0.897 1.760 0.276", "H -0.074 2.998 -1.493", "H -1.767 -1.426 -1.112", "H -1.821 -0.056 -0.099", "H -2.306 0.207 -1.664", "H -1.416 2.232 -1.736"], "the products' complex": ["Si 1.883 1.495 1.767", "O 1.611 1.076 0.188", "Si 1.958 -0.337 -0.656", "O 0.783 -1.541 -0.608", "Si 0.522 -2.763 0.478", "Si -2.288 0.049 1.397", "F 1.265 0.315 -2.075", "F 2.706 -1.012 0.789", "O -0.127 2.840 -1.113", "O -1.295 -1.273 -2.450", "O -2.296 1.328 -2.079", "H 1.281 2.840 1.938", "H 3.334 1.582 2.060", "H 1.236 0.562 2.717", "H 3.242 -0.532 -1.361", "H 1.666 -3.703 0.536", "H -0.671 -3.496 -0.012", "H 0.232 -2.237 1.832", "H -2.310 -1.116 0.482", "H -3.539 0.831 1.235", "H -1.123 0.907 1.094", "H -1.946 0.417 -2.197", "H -0.417 3.407 -0.383", "H -1.538 1.846 -1.729", "H -1.938 -1.917 -2.121", "H 0.497 2.201 -0.699", "H -0.534 -1.340 -1.829", "H -2.194 -0.432 2.798"]}, "notes_on_the_results": {"doubts": ["The highest point of the climb is held point 1, and no saddle, so the barrier is only a rough one."]}, "run_times": ["search by a learned potential (OrbMol-v2) plus a model of solvation (28 atoms): 763 s on 32 vCPUs (AMD EPYC).", "convergence of saddles, with the descents to their ends, by B3LYP-D4 in C-PCM water, in PySCF, 4 runs (28 atoms): 267 to 1,203 s each on 8 vCPUs (AMD EPYC).", "relaxation of the lowest candidates by B3LYP-D4 in C-PCM water, in PySCF, 4 runs (28 atoms): 444 to 665 s each on 8 vCPUs (AMD EPYC).", "vibrations by B3LYP-D4 in C-PCM water, in PySCF, 7 runs (28 atoms): 518 to 772 s each on 32 vCPUs (AMD EPYC).", "search by a learned potential (OrbMol-v2) plus a model of solvation, 3 runs (12 to 16 atoms): 126 to 333 s each on 16 vCPUs (AMD EPYC).", "relaxation of the lowest candidates by B3LYP-D4 in C-PCM water, in PySCF, 5 runs (2 to 16 atoms): 12 to 241 s each on 4 vCPUs (AMD EPYC).", "vibrations by B3LYP-D4 in C-PCM water, in PySCF, 2 runs (13 to 16 atoms): 113 to 169 s each on 16 vCPUs (AMD EPYC, Intel Xeon).", "vibrations by B3LYP-D4 in C-PCM water, in PySCF, 3 runs (2 to 12 atoms): 7 to 189 s each on 4 vCPUs (AMD EPYC).", "search by a learned potential (OrbMol-v2) plus a model of solvation, 2 runs (2 to 5 atoms): 11 to 16 s each on 4 vCPUs (AMD EPYC).", "def2-TZVPD single points in PySCF, in four functionals in SMD water, and in ωB97M-V also in C-PCM and a vacuum, 12 runs (2 to 28 atoms): 11 to 1,637 s each on 4 vCPUs (AMD EPYC, Intel Xeon)."]}